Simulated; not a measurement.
{"material": "Co₂B on GaN(000-1)", "family": "contacts to nitride semiconductors", "design": {"semiconductor": "GaN", "face": "(000-1)", "contact": "Co2B"}, "name": "Co₂B on GaN(000-1)", "semiconductor": "GaN", "semiconductor_face": "(000-1)", "contact": "Co2B", "contact_structure": "relaxed from COD 1511063", "contact_space_group": "I4/mcm", "spin": "parallel moments", "terminating_element": null, "segregated_element": null, "method": "Periodic cells of alternating semiconductor and contact, each with two interfaces and its own orientation of the contact, which takes the strain. The learned potential PET-MAD chose each cell's endings and arrangement. Our DFT code then relaxed all but the semiconductor's middle in r²SCAN (PAW, 480 eV). A barrier joins r²SCAN's Fermi level to the bulk's HSE06 band edges through the electrostatic potential in that middle, with spin–orbit coupling in the valence edge. It is the named face's, and the interface energy is the mean of that face's and the opposite one's. The interface energy is against the bulk semiconductor and the strained contact, whose strain energy is the learned potential's, at the chemical potentials given, which are in the middle of any range that is left free, and against the pure element for any added atoms. That with no reservoir has each cell at the potentials that favour it least, of those that the two crystals allow. A relaxation has settled once its forces are under 0.12 eV/Å and the next step promises under 0.03 eV, or once they are under 0.35 eV/Å and two steps have gained under 0.03 eV.", "check_against_measurements": {"summary": "This method failed its comparison with measurements on such contacts. Against published electron barriers of 13 contacts on GaN and AlN, it was 1.16 eV off (root mean square), though studies of n-type and p-type layers differ by more than that among themselves. Within one study, the difference between two contacts was 1.00 eV off, which is worse than the 0.42 eV of predicting none. AlGaN₂, BN, most compounds and interface energies are unchecked. That comparison came before the search was made to favour stoichiometric faces, and a rerun of most of its cases was still worse than predicting none. The calculated gaps of GaN and AlN are 3.15 and 5.61 eV, against a measured 3.43 (Liu et al., MRS Proceedings) and 6.02 (Physical Review B 82, 075208, 2010). So these values are this method's, and aren't known to be a real contact's.", "properties": {}}, "notes": ["on this polar face the barrier is rough, as the potential's slope in the semiconductor's middle is followed in a straight line to the face", "every interface is clean and at 0 K; the search lets the outer 3 to 4 Å of each crystal mix, which for a reactive metal can take up most or all of the contact, as that may be only 11 Å thick", "the search is short and can miss the lowest arrangement, and the barriers have no image lowering or band bending", "the k-mesh is shifted to leave out the zone's centre, so states at a band's very edge aren't sampled; a negative barrier means that the Fermi level lies in the band, and its size is rough", "VASP supplied the band edges' small steps from the k-mesh to the true extrema, and the spin–orbit shift", "in choosing the cells, any more or less N than a stoichiometric face has was priced at whichever end of the semiconductor's range of chemical potentials favours it least", "the learned potential has no spin; in r²SCAN the moments were set parallel and no other order was tried, though the real crystal may be antiferromagnetic or nonmagnetic", "the search could add or remove outer atoms, so the element that meets the contact needn't be the one that usually ends this face"], "caution": "Some of these results are doubtful; see the notes after them.", "electron_barrier_eV": 0.66, "hole_barrier_eV": 2.49, "hse06_band_gap_eV": 3.15, "interface_energy_J_per_m2": 2.36, "interface_energy_with_no_reservoir_J_per_m2": 2.49, "values_are": "means over the cells", "cells_without_a_result": 0, "barrier_standard_error_eV": 0.56, "barrier_standard_error_is": "from these cells' scatter", "chemical_potentials_against_the_elements_eV": {"Ga": -0.65, "N": -0.65, "Co": -0.15, "B": -0.3}, "cells": [{"contact_face": "(211)", "contact_strains_percent": [4.8, -4.5], "area_angstrom2": 52.8, "formula": "B30Co56Ga54N54", "electron_barrier_eV": 1.22, "hole_barrier_eV": 1.94, "interface_energy_J_per_m2": 2.41, "rough_electron_barrier_at_the_opposite_face_eV": 1.15, "k_mesh": [4, 4, 1], "largest_force_eV_per_angstrom": 1.047, "relaxation_settled": false, "thickest_mixed_layer_angstrom": 0.0, "contact_atoms": 86, "contact_atoms_over_3.6_angstrom_from_the_semiconductors": 60, "structure_from_the_learned_potential": {"lattice_angstrom": [[-6.377, 0.0, 0.0], [-1.594, -8.284, 0.0], [-2.562, -1.205, 37.46]], "species": ["B", "B", "Co", "Co", "Co", "Co", "Co", "Co", "Co", "Co", "B", "B", "B", "Co", "B", "Co", "Co", "Co", "Co", "Co", "Co", "Co", "B", "B", "B", "Ga", "Ga", "Ga", "Ga", "Ga", "Ga", "N", "N", "N", "N", "N", "N", "Ga", "Ga", "Ga", "Ga", "Ga", "Ga", "N", "N", "N", "N", "N", "N", "Ga", "Ga", "Ga", "Ga", "Ga", "Ga", "N", "N", "N", "N", "N", "N", "Ga", "Ga", "Ga", "Ga", "Ga", "Ga", "N", "N", "N", "N", "N", "N", "Ga", "Ga", "Ga", "Ga", "Ga", "Ga", "N", "N", "N", "N", "N", "N", "Ga", "Ga", "Ga", "Ga", "Ga", "Ga", "N", "N", "N", "N", "N", "N", "Ga", "Ga", "Ga", "Ga", "Ga", "Ga", "N", "N", "N", "N", "N", "N", "Ga", "Ga", "Ga", "Ga", "Ga", "Ga", "N", "N", "N", "N", "N", "N", "Ga", "Ga", "Ga", "Ga", "Ga", "Ga", "N", "N", "N", "N", "N", "N", "B", "B", "Co", "Co", "Co", "Co", "Co", "B", "Co", "B", "Co", "Co", "B", "B", "B", "Co", "Co", "Co", "Co", "Co", "Co", "Co", "Co", "B", "B", "B", "B", "Co", "Co", "Co", "Co", "Co", "Co", "Co", "Co", "B", "B", "B", "B", "Co", "Co", "Co", "Co", "Co", "Co", "Co", "Co", "B", "B", "B", "B", "Co", "Co", "Co", "Co", "Co", "Co", "Co", "Co", "B", "B"], "cartesian_positions_angstrom": [[-5.53, -1.882, -15.505], [-6.326, -6.026, -15.495], [-2.312, -0.278, -15.327], [-3.081, -4.402, -15.284], [-1.869, -6.685, -15.05], [-6.425, -8.156, -15.034], [-1.101, -2.574, -15.006], [-5.622, -4.024, -14.954], [-4.443, -6.271, -14.789], [-3.62, -2.126, -14.777], [-0.416, -0.611, -14.599], [-1.148, -4.779, -14.549], [-3.286, -7.535, -13.499], [-5.586, -1.839, -13.436], [-2.511, -3.329, -13.365], [-6.294, -5.95, -13.208], [-2.51, -5.542, -13.103], [-1.683, -1.377, -13.024], [-5.178, -8.162, -13.028], [-7.741, -7.811, -13.01], [-4.362, -3.986, -12.98], [-6.997, -3.674, -12.933], [-4.356, -6.196, -12.822], [-3.65, -2.003, -12.81], [-6.386, -7.341, -11.636], [-6.405, -5.223, -10.888], [-0.181, -0.135, -10.792], [-4.763, -2.756, -10.746], [-3.206, -5.529, -10.743], [-1.585, -2.761, -10.751], [-3.039, -0.139, -10.741], [-6.356, -7.359, -10.166], [-1.635, -4.586, -10.036], [-4.784, -4.59, -10.04], [-6.35, -1.873, -10.018], [-3.198, -7.365, -10.017], [-3.176, -1.893, -9.991], [-1.6, -4.6, -8.092], [-4.786, -4.603, -8.095], [-3.189, -7.362, -8.083], [-6.365, -1.852, -8.078], [-3.186, -1.861, -8.06], [-6.377, -7.357, -8.136], [-6.382, -5.536, -7.482], [-7.958, -8.28, -7.483], [-4.797, -8.284, -7.481], [-3.193, -5.523, -7.456], [-1.584, -2.765, -7.439], [-4.782, -2.773, -7.436], [-6.378, -5.528, -5.515], [-4.782, -2.766, -5.493], [-4.787, -8.282, -5.513], [-3.189, -5.522, -5.505], [-1.59, -2.762, -5.494], [0.006, 0.002, -5.514], [-1.592, -4.607, -4.872], [-6.375, -1.836, -4.869], [-6.377, -7.364, -4.874], [-4.787, -4.609, -4.87], [-3.188, -1.839, -4.871], [-3.188, -7.368, -4.88], [-1.594, -4.602, -2.917], [-6.377, -1.841, -2.917], [-6.377, -7.363, -2.917], [-4.783, -4.602, -2.917], [-3.188, -1.841, -2.917], [-3.188, -7.363, -2.917], [-6.377, -5.522, -2.277], [-4.783, -2.761, -2.277], [-4.783, -8.284, -2.277], [-3.188, -5.522, -2.277], [-1.594, -2.761, -2.277], [0.0, 0.0, -2.277], [-6.377, -5.522, -0.32], [-4.783, -2.761, -0.32], [-4.783, -8.284, -0.32], [-3.188, -5.522, -0.32], [-1.594, -2.761, -0.32], [0.0, 0.0, -0.32], [-1.594, -4.602, 0.32], [-6.377, -1.841, 0.32], [-6.377, -7.363, 0.32], [-4.783, -4.602, 0.32], [-3.188, -1.841, 0.32], [-3.188, -7.363, 0.32], [-1.594, -4.602, 2.277], [-6.377, -1.841, 2.277], [-6.377, -7.363, 2.277], [-4.783, -4.602, 2.277], [-3.188, -1.841, 2.277], [-3.188, -7.363, 2.277], [-6.377, -5.522, 2.917], [-4.783, -2.761, 2.917], [-4.783, -8.284, 2.917], [-3.188, -5.522, 2.917], [-1.594, -2.761, 2.917], [0.0, 0.0, 2.917], [-6.376, -5.521, 4.868], [-4.775, -2.758, 4.873], [-4.784, -8.282, 4.861], [-3.192, -5.52, 4.866], [-1.591, -2.753, 4.863], [-0.002, 0.002, 4.864], [-1.597, -4.596, 5.496], [-6.374, -1.836, 5.505], [-6.378, -7.368, 5.514], [-4.784, -4.602, 5.514], [-3.179, -1.83, 5.517], [-3.194, -7.365, 5.51], [-1.601, -4.586, 7.439], [-3.208, -7.367, 7.454], [-6.369, -1.839, 7.45], [-6.384, -7.375, 7.46], [-3.16, -1.819, 7.471], [-4.784, -4.603, 7.468], [-4.759, -2.743, 8.058], [-6.402, -5.537, 8.068], [-3.178, -5.538, 8.083], [-1.574, -2.753, 8.111], [-1.619, -8.278, 8.113], [-4.794, -8.264, 8.174], [-4.711, -2.694, 9.997], [-6.48, -5.533, 10.0], [-3.127, -5.535, 10.023], [-0.05, -0.027, 10.054], [-1.515, -2.738, 10.093], [-4.781, -8.269, 10.164], [-4.806, -4.609, 10.393], [-1.614, -4.57, 10.684], [-6.269, -1.824, 10.696], [-3.123, -1.833, 10.704], [-6.463, -7.372, 10.758], [-3.208, -7.342, 10.877], [-4.886, -4.77, 11.804], [-6.752, -7.416, 12.229], [-2.895, -2.003, 12.588], [-5.712, -1.764, 12.595], [-1.746, -4.325, 12.636], [-3.666, -6.162, 12.656], [-2.531, -8.238, 12.672], [-6.193, -3.672, 12.712], [-6.162, -5.67, 13.021], [-1.703, -6.372, 13.267], [-4.202, -3.8, 13.302], [-4.954, -7.971, 13.266], [-1.05, -2.377, 13.305], [-2.182, -1.033, 14.233], [-2.934, -5.141, 14.257], [-6.971, -7.706, 14.355], [-6.166, -3.552, 14.653], [-4.218, -1.689, 14.638], [-2.328, -3.141, 14.736], [-3.072, -7.314, 14.776], [-4.876, -5.841, 14.833], [-0.314, -1.25, 14.982], [-1.1, -5.426, 15.092], [-5.069, -7.968, 15.261], [-4.272, -3.788, 15.357], [-6.276, -6.719, 16.2], [-5.473, -2.486, 16.238], [-2.248, -0.969, 16.35], [-3.046, -5.091, 16.397], [-4.756, -0.539, 16.653], [-5.587, -4.702, 16.744], [-1.836, -7.408, 16.672], [-1.065, -3.258, 16.691], [-4.35, -6.979, 16.987], [-3.547, -2.8, 16.998], [-0.336, -1.241, 17.126], [-1.144, -5.398, 17.178], [-3.159, -8.254, 18.113], [-2.372, -4.1, 18.142], [-5.52, -2.521, 18.306], [-6.31, -6.666, 18.313], [-1.649, -2.07, 18.608], [-2.45, -6.239, 18.615], [-3.522, -0.676, 18.58], [-4.311, -4.825, 18.614], [-6.029, -0.243, 18.89], [-6.827, -4.383, 18.913], [-3.601, -2.804, 19.082], [-4.399, -6.943, 19.085], [-4.829, -1.515, 20.041], [-5.626, -5.657, 20.072], [-2.407, -4.086, 20.237], [-3.205, -8.225, 20.211], [-4.91, -3.644, 20.542], [-5.726, -7.798, 20.527], [-0.398, -2.234, 20.497], [-1.19, -6.348, 20.516], [-2.916, -1.8, 20.808], [-3.709, -5.94, 20.831], [-6.869, -4.372, 21.002], [-6.081, -0.222, 20.981]]}, "structure_relaxed_in_r2scan": {"lattice_angstrom": [[-6.377, 0.0, 0.0], [-1.594, -8.284, 0.0], [-2.682, -1.457, 37.888]], "species": ["B", "B", "Co", "Co", "Co", "Co", "Co", "Co", "Co", "Co", "B", "B", "B", "Co", "B", "Co", "Co", "Co", "Co", "Co", "Co", "Co", "B", "B", "B", "Ga", "Ga", "Ga", "Ga", "Ga", "Ga", "N", "N", "N", "N", "N", "N", "Ga", "Ga", "Ga", "Ga", "Ga", "Ga", "N", "N", "N", "N", "N", "N", "Ga", "Ga", "Ga", "Ga", "Ga", "Ga", "N", "N", "N", "N", "N", "N", "Ga", "Ga", "Ga", "Ga", "Ga", "Ga", "N", "N", "N", "N", "N", "N", "Ga", "Ga", "Ga", "Ga", "Ga", "Ga", "N", "N", "N", "N", "N", "N", "Ga", "Ga", "Ga", "Ga", "Ga", "Ga", "N", "N", "N", "N", "N", "N", "Ga", "Ga", "Ga", "Ga", "Ga", "Ga", "N", "N", "N", "N", "N", "N", "Ga", "Ga", "Ga", "Ga", "Ga", "Ga", "N", "N", "N", "N", "N", "N", "Ga", "Ga", "Ga", "Ga", "Ga", "Ga", "N", "N", "N", "N", "N", "N", "B", "B", "Co", "Co", "Co", "Co", "Co", "B", "Co", "B", "Co", "Co", "B", "B", "B", "Co", "Co", "Co", "Co", "Co", "Co", "Co", "Co", "B", "B", "B", "B", "Co", "Co", "Co", "Co", "Co", "Co", "Co", "Co", "B", "B", "B", "B", "Co", "Co", "Co", "Co", "Co", "Co", "Co", "Co", "B", "B", "B", "B", "Co", "Co", "Co", "Co", "Co", "Co", "Co", "Co", "B", "B"], "cartesian_positions_angstrom": [[-5.587, -1.843, -15.572], [-6.374, -5.958, -15.57], [-2.364, -0.276, -15.426], [-3.165, -4.427, -15.386], [-1.928, -6.697, -15.115], [-6.445, -8.1, -15.116], [-1.158, -2.56, -15.101], [-5.673, -3.958, -15.076], [-4.486, -6.289, -14.81], [-3.65, -2.116, -14.837], [-0.483, -0.597, -14.641], [-1.231, -4.729, -14.595], [-3.302, -7.594, -13.56], [-5.593, -1.811, -13.392], [-2.537, -3.405, -13.525], [-6.357, -5.929, -13.237], [-2.572, -5.545, -13.17], [-1.75, -1.432, -13.062], [-5.226, -8.222, -13.076], [-7.742, -7.852, -13.023], [-4.478, -4.059, -13.044], [-6.972, -3.695, -12.936], [-4.378, -6.284, -12.814], [-3.663, -2.088, -12.837], [-6.423, -7.366, -11.634], [-6.391, -5.237, -10.844], [-0.198, -0.144, -10.803], [-4.757, -2.742, -10.77], [-3.207, -5.54, -10.774], [-1.585, -2.747, -10.774], [-3.033, -0.127, -10.764], [-6.338, -7.319, -10.173], [-1.643, -4.581, -10.046], [-4.767, -4.575, -10.036], [-6.347, -1.872, -10.011], [-3.194, -7.366, -10.016], [-3.174, -1.874, -9.994], [-1.606, -4.592, -8.103], [-4.78, -4.595, -8.102], [-3.191, -7.361, -8.088], [-6.364, -1.851, -8.079], [-3.187, -1.856, -8.068], [-6.377, -7.352, -8.141], [-6.382, -5.529, -7.488], [-7.956, -8.275, -7.482], [-4.8, -8.278, -7.478], [-3.191, -5.522, -7.456], [-1.585, -2.76, -7.438], [-4.78, -2.768, -7.432], [-6.378, -5.524, -5.521], [-4.782, -2.762, -5.493], [-4.789, -8.279, -5.514], [-3.189, -5.52, -5.507], [-1.59, -2.76, -5.495], [0.007, 0.005, -5.516], [-1.592, -4.604, -4.871], [-6.374, -1.833, -4.868], [-6.377, -7.359, -4.872], [-4.786, -4.606, -4.87], [-3.187, -1.835, -4.868], [-3.188, -7.366, -4.879], [-1.594, -4.602, -2.917], [-6.377, -1.841, -2.917], [-6.377, -7.363, -2.917], [-4.783, -4.602, -2.917], [-3.188, -1.841, -2.917], [-3.188, -7.363, -2.917], [-6.377, -5.522, -2.277], [-4.783, -2.761, -2.277], [-4.783, -8.284, -2.277], [-3.188, -5.522, -2.277], [-1.594, -2.761, -2.277], [0.0, 0.0, -2.277], [-6.377, -5.522, -0.32], [-4.783, -2.761, -0.32], [-4.783, -8.284, -0.32], [-3.188, -5.522, -0.32], [-1.594, -2.761, -0.32], [0.0, 0.0, -0.32], [-1.594, -4.602, 0.32], [-6.377, -1.841, 0.32], [-6.377, -7.363, 0.32], [-4.783, -4.602, 0.32], [-3.188, -1.841, 0.32], [-3.188, -7.363, 0.32], [-1.594, -4.602, 2.277], [-6.377, -1.841, 2.277], [-6.377, -7.363, 2.277], [-4.783, -4.602, 2.277], [-3.188, -1.841, 2.277], [-3.188, -7.363, 2.277], [-6.377, -5.522, 2.917], [-4.783, -2.761, 2.917], [-4.783, -8.284, 2.917], [-3.188, -5.522, 2.917], [-1.594, -2.761, 2.917], [0.0, 0.0, 2.917], [-6.374, -5.522, 4.877], [-4.773, -2.758, 4.879], [-4.776, -8.285, 4.87], [-3.187, -5.518, 4.868], [-1.584, -2.753, 4.869], [0.008, -0.001, 4.868], [-1.596, -4.593, 5.503], [-6.368, -1.835, 5.517], [-6.37, -7.368, 5.512], [-4.778, -4.602, 5.516], [-3.174, -1.837, 5.516], [-3.18, -7.362, 5.496], [-1.605, -4.583, 7.452], [-3.175, -7.365, 7.448], [-6.361, -1.838, 7.476], [-6.367, -7.383, 7.466], [-3.152, -1.837, 7.476], [-4.774, -4.602, 7.474], [-4.754, -2.751, 8.082], [-6.396, -5.532, 8.053], [-3.179, -5.54, 8.106], [-1.562, -2.757, 8.137], [-1.595, -8.274, 8.131], [-4.756, -8.275, 8.127], [-4.729, -2.702, 10.033], [-6.496, -5.49, 9.971], [-3.157, -5.547, 10.073], [-0.036, -0.037, 10.104], [-1.517, -2.749, 10.143], [-4.687, -8.316, 10.09], [-4.842, -4.614, 10.496], [-1.638, -4.585, 10.741], [-6.274, -1.829, 10.759], [-3.136, -1.855, 10.71], [-6.371, -7.368, 10.597], [-3.167, -7.357, 10.837], [-4.992, -4.742, 11.904], [-6.122, -7.228, 12.005], [-3.052, -2.0, 12.643], [-5.702, -1.783, 12.819], [-1.79, -4.402, 12.746], [-3.777, -6.249, 12.803], [-2.692, -8.423, 12.926], [-6.276, -3.781, 12.846], [-6.224, -5.772, 13.183], [-1.822, -6.311, 13.528], [-4.293, -3.881, 13.467], [-5.121, -8.095, 13.486], [-1.155, -2.484, 13.479], [-2.253, -1.176, 14.398], [-3.027, -5.18, 14.404], [-7.111, -7.762, 14.527], [-6.249, -3.601, 14.8], [-4.276, -1.766, 14.892], [-2.394, -3.225, 14.936], [-3.183, -7.367, 14.96], [-5.0, -5.927, 15.072], [-0.391, -1.326, 15.225], [-1.175, -5.481, 15.32], [-5.178, -8.061, 15.55], [-4.329, -3.885, 15.542], [-6.402, -6.8, 16.45], [-5.561, -2.584, 16.472], [-2.354, -1.093, 16.594], [-3.158, -5.213, 16.655], [-4.875, -0.629, 16.894], [-5.673, -4.768, 16.984], [-1.947, -7.515, 16.929], [-1.148, -3.379, 16.948], [-4.458, -7.075, 17.249], [-3.644, -2.905, 17.233], [-0.436, -1.35, 17.401], [-1.252, -5.53, 17.438], [-3.269, -8.376, 18.381], [-2.5, -4.236, 18.411], [-5.643, -2.672, 18.584], [-6.451, -6.821, 18.59], [-1.77, -2.214, 18.88], [-2.587, -6.373, 18.887], [-3.627, -0.826, 18.875], [-4.443, -4.979, 18.906], [-6.139, -0.378, 19.184], [-6.944, -4.522, 19.204], [-3.719, -2.95, 19.364], [-4.533, -7.112, 19.378], [-4.953, -1.688, 20.331], [-5.792, -5.857, 20.369], [-2.574, -4.278, 20.545], [-3.352, -8.415, 20.532], [-5.069, -3.832, 20.83], [-5.855, -7.971, 20.831], [-0.544, -2.431, 20.832], [-1.345, -6.573, 20.864], [-3.042, -1.981, 21.133], [-3.862, -6.121, 21.161], [-7.03, -4.584, 21.337], [-6.204, -0.406, 21.292]]}}, {"contact_face": "(110)", "contact_strains_percent": [5.0, -0.9], "area_angstrom2": 61.6, "formula": "B38Co67Ga63N63", "electron_barrier_eV": 0.1, "hole_barrier_eV": 3.05, "interface_energy_J_per_m2": 2.31, "rough_electron_barrier_at_the_opposite_face_eV": 1.01, "k_mesh": [4, 4, 1], "largest_force_eV_per_angstrom": 0.109, "relaxation_settled": true, "thickest_mixed_layer_angstrom": 0.0, "contact_atoms": 105, "contact_atoms_over_3.6_angstrom_from_the_semiconductors": 72, "structure_from_the_learned_potential": {"lattice_angstrom": [[6.377, 5.523, 0.0], [-7.971, 2.761, 0.0], [-0.622, 3.739, 38.466]], "species": ["Co", "Co", "Co", "Co", "Co", "Co", "Co", "Co", "B", "Co", "Co", "Co", "B", "B", "B", "B", "B", "B", "B", "Co", "Co", "Co", "Co", "Co", "Ga", "Ga", "Ga", "Ga", "Ga", "Ga", "Ga", "N", "N", "N", "N", "N", "N", "N", "Ga", "Ga", "Ga", "Ga", "Ga", "Ga", "Ga", "N", "N", "N", "N", "N", "N", "N", "Ga", "Ga", "Ga", "Ga", "Ga", "Ga", "Ga", "N", "N", "N", "N", "N", "N", "N", "Ga", "Ga", "Ga", "Ga", "Ga", "Ga", "Ga", "N", "N", "N", "N", "N", "N", "N", "Ga", "Ga", "Ga", "Ga", "Ga", "Ga", "Ga", "N", "N", "N", "N", "N", "N", "N", "Ga", "Ga", "Ga", "Ga", "Ga", "Ga", "Ga", "N", "N", "N", "N", "N", "N", "N", "Ga", "Ga", "Ga", "Ga", "Ga", "Ga", "Ga", "N", "N", "N", "N", "N", "N", "N", "Ga", "Ga", "Ga", "Ga", "Ga", "Ga", "Ga", "N", "N", "N", "N", "N", "N", "N", "Ga", "Ga", "Ga", "Ga", "Ga", "Ga", "Ga", "N", "N", "N", "N", "N", "N", "N", "B", "B", "B", "B", "B", "Co", "Co", "Co", "B", "Co", "Co", "Co", "Co", "Co", "Co", "Co", "Co", "Co", "Co", "Co", "Co", "B", "B", "B", "B", "B", "B", "B", "B", "Co", "Co", "Co", "Co", "Co", "Co", "Co", "Co", "Co", "Co", "Co", "Co", "Co", "Co", "Co", "Co", "B", "B", "B", "B", "B", "B", "B", "B", "Co", "Co", "Co", "Co", "Co", "Co", "Co", "Co", "Co", "Co", "Co", "Co", "Co", "Co", "Co", "Co", "B", "B", "B", "B", "B", "B", "B", "B", "Co", "Co", "Co", "Co"], "cartesian_positions_angstrom": [[-2.241, 4.815, -14.809], [-1.367, 0.731, -14.685], [1.024, 1.232, -14.688], [4.178, 3.879, -14.706], [-5.474, 2.148, -14.649], [0.154, 5.324, -14.638], [1.783, 3.556, -14.596], [-3.041, 2.444, -14.527], [3.434, 5.448, -13.762], [-4.631, 4.566, -13.459], [-0.918, 2.881, -13.358], [-1.776, 7.18, -13.305], [-2.688, 3.82, -13.108], [-1.213, 5.052, -13.055], [-0.05, 1.039, -13.016], [1.307, 2.392, -13.011], [-4.249, 2.757, -12.972], [-3.005, 5.617, -12.983], [-0.007, 6.408, -12.915], [1.978, 6.374, -12.905], [-6.222, 2.994, -12.469], [3.299, 3.983, -12.428], [0.635, 4.372, -12.473], [-1.835, 0.78, -12.327], [-1.571, 2.811, -10.862], [-1.644, 8.203, -10.769], [1.589, 2.727, -10.76], [-3.171, 5.523, -10.697], [-4.687, 2.7, -10.654], [3.045, 5.554, -10.61], [0.014, 5.615, -10.579], [-6.381, 3.638, -10.166], [0.01, 3.69, -10.112], [-1.619, 0.933, -10.136], [3.173, 3.655, -10.1], [-3.146, 3.689, -10.065], [-1.619, 6.43, -9.994], [1.57, 6.476, -9.857], [0.002, 3.68, -8.112], [-3.172, 3.679, -8.098], [-1.598, 0.923, -8.127], [-6.375, 3.661, -8.128], [3.188, 3.673, -8.087], [-1.604, 6.44, -8.051], [1.59, 6.449, -7.955], [1.591, 2.746, -7.505], [-1.586, 2.752, -7.487], [-0.003, 0.01, -7.488], [3.208, 5.508, -7.457], [-3.199, 5.514, -7.463], [-4.779, 2.79, -7.447], [-0.017, 5.504, -7.431], [-4.781, 2.776, -5.488], [-3.192, 5.519, -5.498], [-1.59, 2.757, -5.512], [-0.008, 5.514, -5.479], [0.0, 0.007, -5.51], [1.592, 2.756, -5.518], [3.202, 5.516, -5.49], [-6.381, 3.683, -4.878], [3.182, 3.674, -4.88], [-3.179, 3.68, -4.876], [-1.6, 6.449, -4.879], [-1.591, 0.922, -4.877], [0.002, 3.671, -4.878], [1.597, 6.443, -4.883], [-6.377, 3.682, -2.917], [3.188, 3.682, -2.917], [-3.188, 3.682, -2.917], [-1.594, 6.443, -2.917], [-1.594, 0.92, -2.917], [0.0, 3.682, -2.917], [1.594, 6.443, -2.917], [-4.783, 2.761, -2.277], [-3.188, 5.522, -2.277], [-1.594, 2.761, -2.277], [0.0, 5.522, -2.277], [0.0, 0.0, -2.277], [1.594, 2.761, -2.277], [3.188, 5.522, -2.277], [-4.783, 2.761, -0.32], [-3.188, 5.522, -0.32], [-1.594, 2.761, -0.32], [0.0, 5.522, -0.32], [0.0, 0.0, -0.32], [1.594, 2.761, -0.32], [3.188, 5.522, -0.32], [-6.377, 3.682, 0.32], [3.188, 3.682, 0.32], [-3.188, 3.682, 0.32], [-1.594, 6.443, 0.32], [-1.594, 0.92, 0.32], [0.0, 3.682, 0.32], [1.594, 6.443, 0.32], [-6.377, 3.682, 2.277], [3.188, 3.682, 2.277], [-3.188, 3.682, 2.277], [-1.594, 6.443, 2.277], [-1.594, 0.92, 2.277], [0.0, 3.682, 2.277], [1.594, 6.443, 2.277], [-4.783, 2.761, 2.917], [-3.188, 5.522, 2.917], [-1.594, 2.761, 2.917], [0.0, 5.522, 2.917], [0.0, 0.0, 2.917], [1.594, 2.761, 2.917], [3.188, 5.522, 2.917], [-4.778, 2.763, 4.857], [-3.185, 5.526, 4.856], [-1.599, 2.762, 4.862], [0.001, 5.534, 4.864], [-0.004, 0.001, 4.857], [1.6, 2.76, 4.862], [3.19, 5.527, 4.859], [-6.377, 3.67, 5.509], [3.199, 3.686, 5.511], [-3.193, 3.691, 5.524], [-1.602, 6.45, 5.525], [-1.594, 0.918, 5.52], [0.0, 3.685, 5.485], [1.6, 6.451, 5.524], [-0.01, 3.686, 7.411], [-6.377, 3.654, 7.441], [3.214, 3.69, 7.444], [-1.61, 6.462, 7.465], [1.607, 6.455, 7.464], [-3.193, 3.7, 7.463], [-1.6, 0.915, 7.462], [1.607, 2.747, 8.009], [-0.01, 5.535, 8.054], [-1.602, 2.765, 8.065], [3.182, 5.514, 8.142], [-0.0, 0.012, 8.162], [-4.776, 2.777, 8.161], [-3.184, 5.528, 8.187], [1.599, 2.794, 9.894], [-0.033, 5.492, 9.966], [-1.543, 2.725, 9.994], [3.193, 5.52, 10.104], [-4.754, 2.789, 10.109], [-0.048, 0.063, 10.125], [-3.182, 5.527, 10.15], [0.027, 3.675, 10.504], [1.534, 6.438, 10.661], [-1.642, 0.946, 10.732], [3.16, 3.645, 10.724], [-1.581, 6.467, 10.752], [-6.36, 3.715, 10.786], [-3.111, 3.672, 10.782], [1.209, 6.497, 12.086], [1.499, 1.71, 12.11], [2.647, 3.502, 12.129], [-1.223, 6.664, 12.144], [-2.753, 3.322, 12.147], [0.495, 3.437, 12.316], [-1.98, 1.418, 12.571], [-6.181, 2.581, 12.709], [1.62, 4.778, 12.951], [-0.255, 5.765, 13.571], [-5.289, 4.891, 13.67], [-2.064, 7.665, 13.71], [-1.399, 3.485, 13.683], [3.482, 4.505, 13.72], [0.239, 1.599, 13.755], [2.076, 6.421, 13.832], [-3.73, 3.14, 13.805], [-2.838, 5.398, 14.612], [1.116, 4.019, 14.752], [-2.011, 1.175, 14.829], [-5.971, 2.615, 14.922], [3.175, 3.353, 15.35], [-0.885, 4.674, 15.313], [-0.01, 0.52, 15.46], [-4.007, 1.988, 15.537], [4.755, 4.638, 15.402], [0.796, 6.114, 15.432], [1.484, 1.931, 15.386], [-2.47, 3.345, 15.409], [2.764, 5.368, 15.988], [-1.236, 6.7, 15.884], [-0.461, 2.636, 15.94], [-4.432, 4.112, 15.926], [-3.621, 6.274, 17.068], [0.349, 4.907, 17.029], [-6.795, 3.538, 17.122], [-2.777, 2.151, 17.097], [1.931, 3.112, 17.032], [-2.052, 4.496, 17.056], [5.142, 5.826, 17.092], [1.159, 7.232, 17.166], [-4.42, 3.996, 18.223], [-0.43, 2.612, 18.218], [-1.245, 6.771, 18.207], [2.746, 5.39, 18.242], [1.599, 1.974, 18.767], [-2.42, 3.331, 18.774], [4.723, 4.666, 18.779], [0.695, 6.018, 18.768], [3.128, 3.297, 18.764], [-0.847, 4.698, 18.756], [-0.045, 0.53, 18.784], [-3.959, 1.98, 18.792], [1.148, 4.005, 19.312], [-2.834, 5.387, 19.32], [-2.01, 1.221, 19.318], [-6.021, 2.623, 19.325], [-5.196, 4.886, 20.48], [-1.202, 3.529, 20.443], [-2.049, 7.687, 20.499], [1.951, 6.297, 20.427], [0.367, 1.72, 20.44], [-3.629, 3.102, 20.497], [3.513, 4.454, 20.458], [-0.464, 5.876, 20.46], [-5.996, 2.637, 21.617], [-2.032, 1.251, 21.595], [-2.824, 5.344, 21.609], [1.164, 3.978, 21.608], [0.045, 0.62, 22.119], [-4.069, 1.899, 22.125], [3.143, 3.262, 22.182], [-0.789, 4.719, 22.112], [1.577, 1.936, 22.164], [-2.384, 3.307, 22.119], [4.638, 4.533, 22.15], [0.762, 6.137, 22.144], [-0.444, 2.632, 22.74], [-4.399, 3.971, 22.878], [2.736, 5.389, 22.676], [-1.242, 6.771, 22.706]]}, "structure_relaxed_in_r2scan": {"lattice_angstrom": [[6.377, 5.523, 0.0], [-7.971, 2.761, 0.0], [-0.703, 3.815, 38.838]], "species": ["Co", "Co", "Co", "Co", "Co", "Co", "Co", "Co", "B", "Co", "Co", "Co", "B", "B", "B", "B", "B", "B", "B", "Co", "Co", "Co", "Co", "Co", "Ga", "Ga", "Ga", "Ga", "Ga", "Ga", "Ga", "N", "N", "N", "N", "N", "N", "N", "Ga", "Ga", "Ga", "Ga", "Ga", "Ga", "Ga", "N", "N", "N", "N", "N", "N", "N", "Ga", "Ga", "Ga", "Ga", "Ga", "Ga", "Ga", "N", "N", "N", "N", "N", "N", "N", "Ga", "Ga", "Ga", "Ga", "Ga", "Ga", "Ga", "N", "N", "N", "N", "N", "N", "N", "Ga", "Ga", "Ga", "Ga", "Ga", "Ga", "Ga", "N", "N", "N", "N", "N", "N", "N", "Ga", "Ga", "Ga", "Ga", "Ga", "Ga", "Ga", "N", "N", "N", "N", "N", "N", "N", "Ga", "Ga", "Ga", "Ga", "Ga", "Ga", "Ga", "N", "N", "N", "N", "N", "N", "N", "Ga", "Ga", "Ga", "Ga", "Ga", "Ga", "Ga", "N", "N", "N", "N", "N", "N", "N", "Ga", "Ga", "Ga", "Ga", "Ga", "Ga", "Ga", "N", "N", "N", "N", "N", "N", "N", "B", "B", "B", "B", "B", "Co", "Co", "Co", "B", "Co", "Co", "Co", "Co", "Co", "Co", "Co", "Co", "Co", "Co", "Co", "Co", "B", "B", "B", "B", "B", "B", "B", "B", "Co", "Co", "Co", "Co", "Co", "Co", "Co", "Co", "Co", "Co", "Co", "Co", "Co", "Co", "Co", "Co", "B", "B", "B", "B", "B", "B", "B", "B", "Co", "Co", "Co", "Co", "Co", "Co", "Co", "Co", "Co", "Co", "Co", "Co", "Co", "Co", "Co", "Co", "B", "B", "B", "B", "B", "B", "B", "B", "Co", "Co", "Co", "Co"], "cartesian_positions_angstrom": [[-2.204, 4.696, -14.91], [-1.23, 0.593, -14.837], [1.137, 1.087, -14.815], [4.248, 3.751, -14.88], [-5.367, 2.006, -14.83], [0.182, 5.178, -14.757], [1.829, 3.447, -14.679], [-2.925, 2.32, -14.688], [3.544, 5.329, -13.927], [-4.57, 4.384, -13.575], [-0.773, 2.812, -13.464], [-1.869, 7.134, -13.287], [-2.614, 3.703, -13.152], [-1.244, 4.977, -13.125], [0.051, 0.939, -13.09], [1.461, 2.229, -13.031], [-4.116, 2.599, -12.999], [-2.986, 5.457, -13.016], [-0.02, 6.256, -12.99], [2.014, 6.199, -13.119], [-6.136, 2.742, -12.684], [3.282, 3.898, -12.576], [0.715, 4.268, -12.579], [-1.906, 0.86, -12.486], [-1.582, 2.794, -10.814], [-1.579, 8.237, -10.816], [1.594, 2.745, -10.742], [-3.168, 5.541, -10.74], [-4.757, 2.744, -10.701], [3.064, 5.529, -10.699], [0.034, 5.572, -10.653], [-6.389, 3.683, -10.066], [-0.011, 3.677, -10.058], [-1.602, 0.917, -10.141], [3.188, 3.669, -10.053], [-3.173, 3.695, -10.083], [-1.591, 6.437, -10.037], [1.584, 6.478, -9.924], [-0.003, 3.683, -8.104], [-3.184, 3.684, -8.125], [-1.597, 0.924, -8.152], [-6.382, 3.68, -8.114], [3.193, 3.68, -8.095], [-1.596, 6.447, -8.099], [1.594, 6.453, -8.023], [1.593, 2.763, -7.468], [-1.597, 2.754, -7.477], [-0.009, 0.01, -7.474], [3.207, 5.519, -7.455], [-3.188, 5.52, -7.462], [-4.784, 2.786, -7.444], [-0.011, 5.518, -7.436], [-4.781, 2.773, -5.501], [-3.187, 5.52, -5.512], [-1.597, 2.758, -5.521], [-0.006, 5.52, -5.496], [-0.005, 0.004, -5.518], [1.592, 2.762, -5.513], [3.198, 5.522, -5.506], [-6.382, 3.684, -4.868], [3.188, 3.681, -4.869], [-3.182, 3.684, -4.865], [-1.598, 6.449, -4.867], [-1.592, 0.924, -4.866], [-0.004, 3.677, -4.868], [1.597, 6.445, -4.87], [-6.377, 3.682, -2.917], [3.188, 3.682, -2.917], [-3.188, 3.682, -2.917], [-1.594, 6.443, -2.917], [-1.594, 0.92, -2.917], [0.0, 3.682, -2.917], [1.594, 6.443, -2.917], [-4.783, 2.761, -2.277], [-3.188, 5.522, -2.277], [-1.594, 2.761, -2.277], [0.0, 5.522, -2.277], [0.0, 0.0, -2.277], [1.594, 2.761, -2.277], [3.188, 5.522, -2.277], [-4.783, 2.761, -0.32], [-3.188, 5.522, -0.32], [-1.594, 2.761, -0.32], [0.0, 5.522, -0.32], [0.0, 0.0, -0.32], [1.594, 2.761, -0.32], [3.188, 5.522, -0.32], [-6.377, 3.682, 0.32], [3.188, 3.682, 0.32], [-3.188, 3.682, 0.32], [-1.594, 6.443, 0.32], [-1.594, 0.92, 0.32], [0.0, 3.682, 0.32], [1.594, 6.443, 0.32], [-6.377, 3.682, 2.277], [3.188, 3.682, 2.277], [-3.188, 3.682, 2.277], [-1.594, 6.443, 2.277], [-1.594, 0.92, 2.277], [0.0, 3.682, 2.277], [1.594, 6.443, 2.277], [-4.783, 2.761, 2.917], [-3.188, 5.522, 2.917], [-1.594, 2.761, 2.917], [0.0, 5.522, 2.917], [0.0, 0.0, 2.917], [1.594, 2.761, 2.917], [3.188, 5.522, 2.917], [-4.78, 2.759, 4.862], [-3.182, 5.521, 4.858], [-1.594, 2.76, 4.868], [0.004, 5.528, 4.867], [-0.004, -0.001, 4.865], [1.599, 2.756, 4.87], [3.193, 5.528, 4.865], [-6.375, 3.667, 5.508], [3.202, 3.685, 5.493], [-3.191, 3.685, 5.513], [-1.596, 6.444, 5.515], [-1.592, 0.92, 5.523], [0.002, 3.685, 5.494], [1.6, 6.448, 5.523], [-0.01, 3.683, 7.434], [-6.364, 3.651, 7.452], [3.216, 3.686, 7.432], [-1.598, 6.451, 7.464], [1.604, 6.453, 7.474], [-3.185, 3.686, 7.466], [-1.596, 0.92, 7.479], [1.616, 2.75, 7.986], [-0.003, 5.531, 8.073], [-1.6, 2.767, 8.09], [3.18, 5.509, 8.116], [0.008, -0.001, 8.132], [-4.762, 2.769, 8.169], [-3.18, 5.522, 8.146], [1.603, 2.785, 9.887], [-0.014, 5.466, 10.012], [-1.532, 2.736, 10.055], [3.195, 5.52, 10.079], [-4.744, 2.785, 10.138], [-0.042, 0.042, 10.099], [-3.181, 5.539, 10.112], [0.054, 3.648, 10.533], [1.552, 6.43, 10.7], [-1.637, 0.926, 10.672], [3.168, 3.651, 10.683], [-1.576, 6.45, 10.74], [-6.366, 3.726, 10.694], [-3.102, 3.707, 10.812], [1.282, 6.357, 12.151], [1.492, 1.513, 12.086], [2.77, 3.582, 12.122], [-1.365, 6.534, 12.178], [-2.88, 3.621, 12.254], [0.595, 3.324, 12.395], [-1.814, 1.142, 12.636], [-6.145, 2.444, 12.836], [1.706, 4.732, 12.966], [-0.294, 5.638, 13.558], [-5.341, 4.924, 13.624], [-2.038, 7.546, 13.763], [-1.369, 3.37, 13.692], [3.535, 4.484, 13.794], [0.299, 1.5, 13.85], [1.993, 6.365, 13.959], [-3.784, 3.03, 13.804], [-2.813, 5.268, 14.184], [1.136, 3.958, 14.825], [-2.024, 1.156, 14.932], [-6.027, 2.592, 15.061], [3.158, 3.266, 15.424], [-0.857, 4.602, 15.387], [-0.082, 0.384, 15.583], [-3.983, 1.981, 15.628], [4.719, 4.591, 15.528], [0.671, 5.984, 15.5], [1.594, 1.927, 15.48], [-2.484, 3.246, 15.48], [2.74, 5.317, 16.079], [-1.31, 6.58, 15.939], [-0.454, 2.558, 16.026], [-4.371, 4.071, 15.979], [-3.646, 6.24, 17.198], [0.349, 4.821, 17.169], [-6.821, 3.497, 17.224], [-2.797, 2.088, 17.232], [1.932, 3.058, 17.176], [-2.04, 4.402, 17.17], [5.102, 5.791, 17.222], [1.138, 7.152, 17.228], [-4.417, 3.949, 18.353], [-0.437, 2.552, 18.35], [-1.269, 6.7, 18.339], [2.721, 5.326, 18.376], [1.598, 1.919, 18.92], [-2.451, 3.256, 18.913], [4.733, 4.618, 18.916], [0.677, 5.962, 18.913], [3.101, 3.216, 18.915], [-0.824, 4.663, 18.901], [-0.066, 0.461, 18.917], [-4.001, 1.909, 18.918], [1.136, 3.938, 19.45], [-2.841, 5.32, 19.504], [-2.034, 1.172, 19.47], [-6.026, 2.562, 19.477], [-5.192, 4.807, 20.664], [-1.225, 3.488, 20.607], [-2.062, 7.626, 20.651], [1.925, 6.241, 20.605], [0.354, 1.656, 20.616], [-3.627, 3.02, 20.662], [3.51, 4.388, 20.618], [-0.491, 5.837, 20.639], [-6.031, 2.574, 21.823], [-2.039, 1.17, 21.744], [-2.839, 5.297, 21.818], [1.148, 3.931, 21.785], [-0.031, 0.532, 22.339], [-4.091, 1.846, 22.341], [3.152, 3.251, 22.358], [-0.757, 4.66, 22.313], [1.527, 1.857, 22.363], [-2.396, 3.24, 22.328], [4.66, 4.553, 22.348], [0.746, 6.048, 22.349], [-0.461, 2.573, 22.949], [-4.427, 3.943, 23.087], [2.72, 5.332, 22.885], [-1.265, 6.704, 22.928]]}}], "notes_on_the_results": {"notes": ["the relaxation of cell 1 stopped before it had settled, so those values aren't a fully relaxed interface's", "at electron barriers under 0.29 eV the Fermi level is inside r²SCAN's own conduction band, whose electrons may hold the barrier up", "the search could add or remove atoms at the chemical potentials given, as if from a reservoir, and the interface energy includes what that gained; had the two crystals been their only source, with pure elements left over, the same cells would give 2.49 J/m², or less if those elements reacted in turn"]}, "run_times": ["structure search with the learned potential PET-MAD, 3 runs (194 to 231 atoms): 1,203 to 1,643 s each on 16 vCPUs (AMD EPYC).", "r²SCAN relaxation in our DFT code (194 atoms): 6,169 s on 16 vCPUs (Intel Xeon).", "r²SCAN single point in our DFT code (194 atoms): 4,447 s on 60 vCPUs (Intel Xeon).", "r²SCAN relaxation in our DFT code (231 atoms): 2,980 s on 16 vCPUs (Intel Xeon).", "r²SCAN single point in our DFT code (231 atoms): 1,140 s on 60 vCPUs (Intel Xeon)."]}